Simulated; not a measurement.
{"formula": "MgTeO4", "space_group": "Cmmm", "property": "orbital make-up of the electronic states", "method": {"name": "r²SCAN, with Löwdin's projections of the states", "program": "our DFT code", "known_error": "In our tests on 61 crystals, our DFT code and VASP agreed within 0.05 eV on a centre and 1 point on a share nine times in ten, but another choice of orbitals often changes a share by 10 to 60% of itself, and typically moves a centre by 0.1 eV, or by 0.3 for an early metal's d and 0.7 for a metal's p."}, "notes": ["Our DFT code projects the states on free atoms' orbitals, made orthogonal by Löwdin's method, and our own script averages over energy, so counts and shares are approximate.", "A shell's centre is the mean energy of the middle 80% of its filled states, over all its element's atoms, and its marks are the means around their 10% and 90% points. Its count includes its share of the bonds, so a formally empty shell has one too.", "What a shell has below the lowest energy that is counted, as in the 2s bands of N, O and F, is left out, so its count can be short.", "Energies are from the valence-band top, and states are counted down to −12 eV, or −17 for Te 5s. A shell may have gaps between its marks, so its centre is a mean and needn't be a level. Weight in a distant band can pull a mark far out, and the centre too.", "The shares of the highest filled and the lowest empty state are means over any states that are degenerate with them. Those within 0.3 eV can differ, since a flatter band nearby can outweigh that state.", "The rest of the states lies in shells that aren't named, such as most elements' outer s, or in no orbital, as between the atoms. Most metals' empty p shells aren't projected on, so their neighbours' counts and shares take in part of that weight.", "These states are calculated without spin–orbit coupling, which would split Te 5p.", "The remaining notes are on the crystal's structure and ground state.", "The gap in r²SCAN is typically 20 to 30% too narrow, by our tests."], "structure": {"cell": {"a": 6.344, "b": 6.847, "c": 3.07}, "sites": [["Mg", "2a", 0, 0, 0], ["Te", "2c", 0.5, 0, 0.5], ["O", "4h", 0.2078, 0, 0.5], ["O", "4i", 0, 0.3139, 0]], "relaxed_in": "r²SCAN", "starting_structure": "a calculated one from the Open Quantum Materials Database"}, "values": {"filled_shells": {"Te 5s": {"electrons_per_atom": 0.7, "centre_eV": -10.01, "lower_mark_eV": -11.0, "upper_mark_eV": -8.6}, "Te 5p": {"electrons_per_atom": 1.3, "centre_eV": -5.84, "lower_mark_eV": -7.0, "upper_mark_eV": -3.8}, "O 2p": {"electrons_per_atom": 5.1, "centre_eV": -2.77, "lower_mark_eV": -6.5, "upper_mark_eV": -0.9}}, "shares_within_0.3_eV_of_the_valence_band_top_percent": {"O 2p": 99, "the rest": 1}, "shares_within_0.3_eV_of_the_conduction_band_bottom_percent": {"O 2p": 36, "Te 5s": 33, "the rest": 31}, "shares_of_the_highest_filled_state_percent": {"O 2p": 100}, "shares_of_the_lowest_empty_state_percent": {"Te 5s": 34, "O 2p": 32, "the rest": 34}}, "ground_state": {"method": "r²SCAN", "program": "our DFT code", "energy_above_hull_meV_per_atom": 21, "magnetic_order": "none"}, "notes_on_the_results": {"notes": ["The remaining notes are on the crystal's structure and ground state.", "The crystal lies 21 meV per atom above another structure of this formula, one from the Materials Project in space group P2/c."]}, "run_times": {"this_property": ["Our DFT code, r²SCAN single point with density of states (6 atoms, 288 k-points, 2,592-point k-mesh for the density of states): 20 s on 4 vCPUs (AMD EPYC)."]}}